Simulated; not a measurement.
{"formula": "BiMg2O2(PO4)", "space_group": "Pnma", "property": "refractive index and optical absorption", "method": {"name": "r²SCAN by independent particles, moved to HSE06's gap, without excitons, local fields, phonons or spin–orbit coupling", "program": "dft", "known_error": "In our tests on 54 crystals with direct gaps over 1.2 eV, it missed the refractive index measured below the gap by 3% on average, while Abbe numbers were about a quarter too high, and absorption near the edge was often only half the measured."}, "notes": ["If p, d or f levels of Bi form a band edge, spin–orbit coupling mixes them, which can shrink the spread between polarisations.", "The onsets share the error of HSE06's gap. In our tests on 56 compounds of Tl, Pb or Bi, HSE06 without spin–orbit coupling missed the measured gap by 0.5 eV on average, and was usually too wide.", "Coordinates of k are in the reciprocal axes of the conventional cell.", "The remaining notes are on the crystal's structure and ground state.", "With spin–orbit coupling a gap in r²SCAN is usually too narrow, so it needn't be nearer the real one than the gap without."], "caution": "Some of these results are doubtful; see the notes after them.", "structure": {"cell": {"a": 11.901, "b": 5.286, "c": 7.808}, "sites": [["Bi", "4c", 0.0971, 0.25, 0.0088], ["Mg", "4c", 0.4011, 0.25, 0.1906], ["Mg", "4c", 0.4058, 0.25, 0.7984], ["P", "4c", 0.1983, 0.25, 0.4823], ["O", "4c", 0.2551, 0.25, 0.3068], ["O", "4c", 0.284, 0.25, 0.6274], ["O", "8d", 0.0045, 0.5019, 0.8281], ["O", "8d", 0.1245, 0.0077, 0.4946]], "relaxed_in": "r²SCAN", "starting_structure": "a calculated one from the Materials Project"}, "values": {"refractive_index_at_long_wavelengths": 1.83, "electronic_permittivity": 3.37, "refractive_index_at_589_nm": 1.87, "refractive_index_at_589_nm_by_polarisation": {"along a": 1.83, "along b": 1.9, "along c": 1.87}, "birefringence_at_long_wavelengths": 0.063, "birefringence_at_589_nm": 0.072, "abbe_number": 37, "onset_of_direct_absorption_at_1_per_μm_eV": 5.09, "onset_above_band_gap_eV": 0.01, "onset_of_direct_absorption_at_10_per_μm_eV": 6.24, "direct_absorption_at_589_nm_per_μm": 0, "efficiency_of_an_ideal_solar_cell_0.5_μm_thick_by_direct_absorption_percent": 0.0}, "ground_state": {"method": "r²SCAN", "program": "dft", "energy_above_hull_meV_per_atom": 0, "magnetic_order": "none"}, "notes_on_the_results": {"notes": ["Every transition is moved up by 0.76 eV, which makes the least direct gap 5.09 eV, as in HSE06. That is also its band gap, to within 0.02 eV.", "The transition across r²SCAN's least direct gap, at a point near k = (0, 0, 0.47), is allowed: its Kane energy 2|p|²/m is 1.77 eV, as a mean over polarisations (0.50 along a, 4.8 along b and 0.01 along c). Several states lie at each end, and the Kane energy is summed over those at one end.", "Some polarisation reaches 1 per μm at 5.09 eV, and at 5.74 eV all of them do, a spread of 0.65 eV. By axis, it is first reached at 5.11 eV along a, 5.09 eV along b and 5.63 eV along c.", "Up to 12 eV, the mean ε₂, smoothed, has peaks of 0.65 at 5.4 eV, 5.0 at 6.9 eV and 5.1 at 7.8 eV.", "Spin–orbit coupling, which is left out, narrows the least direct gap by 0.44 eV, and may move the onsets by as much.", "The remaining notes are on the crystal's structure and ground state.", "The ground state's band edges weren't searched for again with spin–orbit coupling, so its gap with that may be too wide.", "Without spin–orbit coupling, a wide gap in r²SCAN of an oxide of Bi is typically within about 10% of the measured edge of absorption."]}, "run_times": {"this_property": ["HSE06 single point with band energies (40 atoms, 18 k-points, bands at 9 k-points): 59 s on 16 vCPUs (AMD EPYC).", "r²SCAN single point with independent-particle optics, 2 runs (40 atoms, 36 k-points): 43 s (1 k-point for the optics, 66 empty bands) and 17 min (110 empty bands) on 4 vCPUs (AMD EPYC).", "Together these used 88 vCPU-minutes."]}}